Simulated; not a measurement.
{"formula": "W6Fe7", "space_group": "R-3m", "property": "a calculation that gave no result", "of": {"calculation": "the Boltzmann equation for a magnet"}, "method": {"name": "An attempt at harmonic phonons and their coupling to each spin's electrons by linear response in PBEsol, without spin–orbit coupling, and then at the Boltzmann equation", "program": "dft"}, "notes": ["The remaining notes are on the crystal's structure and ground state.", "r²SCAN puts the magnetic metals Cr, Fe and Co too low in energy beside many of their compounds, so one that has been made can seem unstable, most of all where that element is among its competing phases.", "r²SCAN can give a metal moments that are too large, or that the real one lacks, and can choose the wrong order."], "structure": {"cell": {"a": 4.777, "c": 26.122}, "sites": [["W", "6c", 0, 0, 0.1679], ["W", "6c", 0, 0, 0.3487], ["W", "6c", 0, 0, 0.4521], ["Fe", "3a", 0, 0, 0], ["Fe", "18h", 0.1656, 0.8344, 0.7429]], "relaxed_in": "r²SCAN", "starting_structure": "a calculated one from the Materials Project"}, "ground_state": {"method": "r²SCAN", "program": "dft", "energy_above_hull_meV_per_atom": 129, "magnetic_order": "antiferromagnetic"}, "notes_on_the_results": {"notes": ["It was stopped before it finished."]}, "run_times": {"this_calculation": ["PBEsol single point (26 atoms, 25 k-points, spin-polarised): 23 s on 4 vCPUs (Intel Xeon).", "PBEsol single point (26 atoms, 289 k-points, spin-polarised): 33 s on 16 vCPUs (Intel Xeon).", "PBEsol relaxation (26 atoms, 128 k-points, spin-polarised, 8 steps): 78 s on 16 vCPUs (Intel Xeon).", "PBEsol DFPT electron–phonon coupling with its ground state and Boltzmann resistivity, unfinished (26 atoms, 128 k-points, 16-point q-mesh, spin-polarised): 20 h on 60 vCPUs (AMD EPYC).", "Together these used 1201 vCPU-hours."]}}